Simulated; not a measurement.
{"formula": "Bi2SeS2", "space_group": "Immm", "property": "electronic permittivity and Born charges", "method": {"name": "HSE06 perturbation theory, with the ions held, on the structure from r²SCAN+rVV10", "program": "dft", "known_error": "In our tests of HSE06 on 19 crystals without moments, the electronic permittivity was typically 2% from the measured one, and at worst 35% too low."}, "notes": ["The indices and the reflectance, at normal incidence, hold well below the gap and above the vibrations, and the polarisability is by Clausius and Mossotti's relation. A single permittivity is a mean over directions, and the single index and the reflectance follow from the mean electronic permittivity. The principal indices are listed lowest first, and the birefringence is their spread.", "Tensors have x along a and y in the plane of a and b, and a Born tensor is that of the atom at its site's listed position, with a row for each direction of the field.", "The structure's stability wasn't tested in HSE06.", "The remaining notes are on the crystal's structure and ground state.", "The ground state's two gaps alone don't show whether spin–orbit coupling has inverted the bands.", "Without spin–orbit coupling, the gap in r²SCAN+rVV10 of a compound of Pb, Bi or Po can be far wider than the real one, as it is in PbTe and Bi₂Te₃.", "With spin–orbit coupling a gap in r²SCAN+rVV10 is usually too narrow, unless the bands are inverted, so it needn't be nearer the real one than the gap without."], "caution": "Some of these results are doubtful; see the notes after them.", "values": {"electronic_permittivity": 14.0, "refractive_index": 3.74, "principal_refractive_indices": [3.403, 3.854, 3.935], "birefringence": 0.531, "reflectance_below_the_gap": 0.334, "electronic_polarisability_Å3_per_formula_unit": 28.6, "electronic_permittivity_tensor": [[15.5, 0, 0], [0, 14.9, 0], [0, 0, 11.6]], "born_charges_e": [{"site": "Bi", "mean": 6.58, "tensor": [[7.7, 0, 0], [0, 6.78, 0], [0, 0, 5.27]]}, {"site": "Se", "mean": -4.02, "tensor": [[-6.53, 0, 0], [0, -0.24, 0], [0, 0, -5.3]]}, {"site": "S", "mean": -4.57, "tensor": [[-4.43, 0, 0], [0, -6.66, 0], [0, 0, -2.61]]}]}, "structure": {"cell": {"a": 4.084, "b": 5.56, "c": 12.974}, "sites": [["Bi", "4i", 0, 0, 0.1607], ["Se", "2b", 0, 0.5, 0.5], ["S", "4j", 0.5, 0, 0.3082]], "relaxed_in": "r²SCAN+rVV10", "starting_structure": "a calculated one from the Open Quantum Materials Database"}, "ground_state": {"method": "r²SCAN+rVV10", "program": "dft", "energy_above_hull_meV_per_atom": 81, "magnetic_order": "none"}, "notes_on_the_results": {"notes": ["Those differ slightly, which adds to the error of any difference between the runs, and can by itself fail a check.", "The field's first k-mesh was too coarse, so HSE06's response is from a finer one.", "Where the gap without exact exchange is narrow or closed, as it is here, HSE06's electronic permittivity can be far off. In our test on PbS, as HSE06 relaxed it, it was 24% too low.", "Spin–orbit coupling more than halves the gap in r²SCAN+rVV10, so these values, which leave it out, may be far off.", "The remaining notes are on the crystal's structure and ground state.", "The crystal's relaxation began in space group Pnnm with 10 atoms in the primitive cell, and ended within 0.03 Å of the higher symmetry of space group Immm.", "Another structure of this formula, one built by analogy with a form of Bi₂Te₂Se, in space group R-3m, lies 39 meV per atom below the crystal."]}, "run_times": {"this_property": ["HSE06 single point (5 atoms, 48 k-points): 12 s on 16 vCPUs (Intel Xeon).", "HSE06 DFPT permittivity and Born charges with their ground state (5 atoms, 48 k-points): 5.8 min on 16 vCPUs (AMD EPYC).", "r²SCAN DFPT permittivity and Born charges with their ground state (5 atoms, 48 k-points): 1.7 min on 4 vCPUs (Intel Xeon).", "r²SCAN DFPT permittivity and Born charges with their ground state (5 atoms, 160 k-points, 1,960-point k-mesh for the density and further k-points of its own for the field's response): 60 s on 16 vCPUs (AMD EPYC).", "HSE06 DFPT permittivity and Born charges with their ground state (5 atoms, 243 k-points, further k-points of its own for the field's response): 12 min on 32 vCPUs (Intel Xeon).", "Together these used 8.2 vCPU-hours."]}}